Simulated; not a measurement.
{"formula": "W3MoS8", "space_group": "P-6m2", "property": "pair of antisites", "of": {"defect": "Mo and W on each other's sites", "charge": 0}, "method": {"name": "r²SCAN+rVV10 supercell, relaxed in a fixed cell", "program": "dft", "known_error": "It wasn't checked against measurement; in seven tests a larger cell changed it by up to 0.34 eV, and may change it by more where the two atoms aren't neighbours or leave their sites."}, "notes": ["Two nearby atoms of unlike elements, from among Mo and W, were exchanged in a supercell of 108 atoms that repeats every 9.5 Å, and all atoms were relaxed in the fixed cell.", "Only the neutral defect was calculated, though in a crystal with a gap a charged one may cost less.", "An element's sites are numbered in the order in which the structure lists them.", "The values leave out spin–orbit coupling."], "caution": "The crystal's structure or ground state is in some doubt; see the notes after the results.", "values": {"energy_to_exchange_two_nearby_atoms_eV": -0.04}, "structure": {"cell": {"a": 3.171, "c": 24.954}, "sites": [["W", "1a", 0, 0, 0], ["W", "2h", "1/3", "2/3", 0.2503], ["Mo", "1b", 0, 0, 0.5], ["S", "2g", 0, 0, 0.1877], ["S", "2g", 0, 0, 0.3129], ["S", "2h", "1/3", "2/3", 0.0626], ["S", "2h", "1/3", "2/3", 0.4376]], "relaxed_in": "r²SCAN+rVV10", "starting_structure": "an ordered model of a disordered alloy, made by putting other elements into a structure from the Materials Project or the Crystallography Open Database and relaxing it with the learned potential PET-OMat"}, "ground_state": {"method": "r²SCAN+rVV10", "program": "dft", "energy_above_hull_meV_per_atom": 0, "magnetic_order": "none"}, "notes_on_the_results": {"notes": ["The cheapest pair is Mo–W2 (6.50 Å), whose exchange takes −0.04 eV. Since that is below zero, the crystal is lower with some atoms exchanged than in this order.", "The mean distance to the atoms that were nearest to each site goes from 2.40 to 2.40 Å with W on Mo's site (6 S) and from 2.41 to 2.41 Å with Mo on W2's site (6 S).", "The crystal's gap in r²SCAN+rVV10 is 0.95 eV, and the swap leaves no level deep in it, and no free electrons or holes.", "A learned potential (PET-OMat) gave DFT its first guesses, and found no other low minimum by pushing the atoms around this pair, leaving aside any in which it goes back. Also relaxed: Mo–W2 (7.23 Å), at the same energy.", "The remaining notes are on the crystal's structure and ground state.", "At its size, the gap in r²SCAN+rVV10 is typically 20 to 40% too narrow, by our tests, and can be under half the real one."]}, "run_times": {"this_property": ["The learned potential PET-OMat, relaxations of a supercell with an antisite pair (108 atoms, 2 defect positions): 36 s on 16 vCPUs (AMD EPYC).", "r²SCAN+rVV10 relaxation in a fixed cell, 3 runs (108 atoms, 9 k-points, 4 steps): 61 to 66 s each on 16 vCPUs (AMD EPYC), summing to 3.2 min.", "r²SCAN+rVV10 single point, 6 runs (108 atoms): from 91 s (9 k-points, spin-polarised) to 2.9 min (32 k-points) on 16 vCPUs (AMD EPYC), summing to 13 min.", "r²SCAN+rVV10 single point, 2 runs (12 atoms): 9 s (81 k-points) and 14 s (288 k-points) on 4 vCPUs (AMD EPYC).", "Together these used 4.4 vCPU-hours.", "Its runs, timed or not, include those on the perfect crystal."]}}